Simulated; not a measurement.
{"material": "P6/mmm TaB₂(10-11) on P4/mmm BaNb₄O₆(001)", "family": "joints between two conductors", "design": {"substrate": "BaNb4O6", "film": "TaB2", "fit": 1}, "method": "One abrupt interface between two stoichiometric slabs in vacuum, at 0 K, with the film strained to the substrate. Indices are on the axes of each space group's standard setting. Each crystal was relaxed beforehand in r²SCAN+rVV10 in VASP. The learned potential PET-MAD ranked its faces and endings, and with D3 chose the arrangement, and but for magnetic metals and some other magnets set the film's thinning and inner displacements and each slab's far face, which DFT holds as they are. r²SCAN+rVV10 in our DFT code (PAW, 480 eV, dipole correction) relaxed up to 6 Å on each side of the interface, and the same atoms of each slab alone, for up to three pairs of endings. The values are those of the pair with the highest work of separation less the cost of its two cuts, which is the potential's less what the bare slabs gain in DFT.", "check_against_measurements": {"summary": "The works were compared with published values for 30 pairs. The 6 pairs of solid elements, whose values rest on estimated surface energies, were 0.27 J/m² off (root mean square), but the 24 of a metal on a carbide, nitride or boride, mostly measured as liquid drops and then raised by 28% (the median by which the solid metals' calculated surface energies exceed their liquids' measured surface tensions), were 1.3 J/m² too high on average, and their differences hardly beat predicting none (1.15 against 1.26 J/m²). The work functions of 41 faces, nearly all of elements, were 0.31 eV off, and 0.11 eV too low on average. Works between other compounds, and the distance, are unchecked. About a fifth of the library was added after this comparison: most of its magnets, ordered alloys and semimetals, every crystal of over 24 atoms, and those with Pr, Nd or a noble gas.", "properties": {"work of separation": {"bar": "missed, with an error in a change of 1.18 J/m², against a bar of 0.45 and 1.44 for predicting no change", "least_change_taken_as_resolved": "1.45 J/m²"}, "contact potential": {"bar": "missed, with an error in a change of 0.41 eV, against a bar of 0.30 and 0.82 for predicting no change", "least_change_taken_as_resolved": "0.45 eV"}}}, "warnings": ["Nothing tests how far the two crystals would react in time, or whether this interface could be grown. Other faces, endings or oxygen contents can give very different values."], "substrate": {"formula": "BaNb4O6", "space_group": "P4/mmm", "lattice_lengths_A": [4.181, 4.181, 8.195], "face": "(001)", "cells_in_the_ending": 1, "outer_planes_before_relaxing": "NbO₂, Nb₂O at 2.1 Å", "on_the_relaxed_bare_face": "each element's outermost atom lies at a depth of 0.0 Å for O, 0.1 Å for Nb and 6.2 Å for Ba", "bare_work_function_eV": 3.14}, "film": {"formula": "TaB2", "space_group": "P6/mmm", "lattice_lengths_A": [3.082, 3.082, 3.31], "face": "(10-11)", "cells_in_the_ending": 1, "outer_planes_before_relaxing": "B, Ta at 0.3 Å, B at 0.7 Å, B at 2.1 Å", "on_the_relaxed_bare_face": "each element's outermost atom lies at a depth of 0.0 Å for B and 0.4 Å for Ta", "note": "The lattice lengths are the unstrained crystal's, and the bare levels the strained film's.", "bare_work_function_eV": 4.49}, "fit": "4 cells of TaB₂(10-11) on 3 of BaNb₄O₆(001), with [1-210] along [110], in 52.4 Å² and 138 atoms; the film is strained by +4.3% and −4.1% in the plane and +0.5% along its normal", "values": {"work_of_separation_J_per_m2": 1.5, "shortest_distance_across_A": 2.28, "contact_potential_eV": 1.35}, "standard_errors": {}, "definitions": {"work_of_separation_J_per_m2": "The energy to part the interface into two relaxed slabs, with the film still strained.", "shortest_distance_across_A": "The shortest distance between an atom of the substrate and one of the film.", "contact_potential_eV": "The film's work function less the substrate's, on the bare faces that join."}, "search": ["the learned potential PET-MAD, with D3's dispersion, relaxed 32 placings of 2 pairs of endings, and has a work of separation of 1.77 J/m² for this one", "BaNb₄O₆ ends, before relaxing and in one cell of its face, in NbO₂, Nb₂O at 2.1 Å", "TaB₂ ends, before relaxing and in one cell of its face, in B, Ta at 0.3 Å, B at 0.7 Å, B at 2.1 Å"], "other_endings": ["in the same DFT with BaNb₄O₆ ending in BaO, NbO₂ at 2.0 Å, which ranks 0.51 J/m² behind: contact potential +3.35 eV and work of separation 0.98 J/m², with a bare work function of 1.14 eV for BaNb₄O₆ and B–Ba nearest across (its joined cell's furthest atom, of B, moved 0.31 Å)"], "bonding": "shortest distance across 2.28 Å (Ta–O, the film's atom first); contacts within 1.17 times their covalent radii and 0.7 Å of both atoms' shortest: Ta–O 3.8 per nm² at 2.28 Å, B–Nb 7.6 per nm² at 2.33–2.44 Å, Ta–Nb 1.9 per nm² at 2.88 Å", "structure": {"cell_A": [[4.181, 4.181, 0.0], [-8.362, 4.181, 0.0], [0.0, 0.0, 40.96]], "symbols": "Ba O O O Nb Nb Nb O Nb O O Ba O O O Nb Nb Nb O Nb O O Ba O O O Nb Nb Nb O Nb O O Ba O O O Nb Nb Nb O Nb O O Ba O O O Nb Nb Nb O Nb O O Ba O O O Nb Nb Nb O Nb O O B Ta B B Ta B B Ta B B Ta B B Ta B B Ta B B Ta B B Ta B B Ta B B Ta B B Ta B B Ta B B Ta B B Ta B B Ta B B Ta B B Ta B B Ta B B Ta B B Ta B B Ta B B Ta B B Ta B B Ta B", "substrate_atoms": 66, "positions_from_the_learned_potential_A": [[-4.18, 4.18, 6.75], [-2.1, 6.27, 6.65], [-4.18, 6.27, 8.59], [-2.09, 4.18, 8.59], [-2.09, 6.27, 8.69], [-4.18, 6.27, 10.72], [-2.09, 4.18, 10.72], [-4.18, 4.18, 10.7], [-2.09, 6.27, 12.74], [-4.18, 6.27, 12.83], [-2.09, 4.18, 12.83], [-4.18, 4.18, 14.82], [-2.09, 6.27, 14.82], [-4.17, 6.27, 16.93], [-2.11, 4.2, 16.73], [-2.1, 6.28, 16.9], [-4.24, 6.28, 19.08], [-2.1, 4.13, 18.85], [-4.2, 4.2, 18.97], [-1.98, 6.17, 21.51], [-4.2, 6.32, 21.28], [-2.04, 4.22, 20.83], [-8.36, 4.18, 6.75], [2.09, 2.09, 6.65], [-0.0, 2.09, 8.59], [-6.27, 4.18, 8.59], [2.09, 2.09, 8.69], [-0.0, 2.09, 10.72], [-6.27, 4.18, 10.72], [-4.18, 8.36, 10.7], [2.09, 2.09, 12.74], [0.0, 2.09, 12.83], [-6.27, 4.18, 12.83], [0.0, 0.0, 14.82], [2.09, 2.09, 14.82], [0.01, 2.07, 16.76], [-6.28, 4.17, 16.93], [-6.25, 6.25, 16.93], [-0.03, 2.09, 18.87], [-6.28, 4.24, 19.08], [-4.18, 8.36, 18.97], [2.0, 2.18, 21.09], [-0.02, 2.15, 20.89], [-6.32, 4.2, 21.28], [0.0, 4.18, 6.75], [-2.1, 2.09, 6.65], [-4.18, 2.09, 8.59], [2.09, 4.18, 8.59], [-2.09, 2.09, 8.69], [-0.0, 6.27, 10.72], [2.09, 4.18, 10.72], [-0.0, 4.18, 10.7], [-2.09, 2.09, 12.74], [-4.18, 2.09, 12.83], [2.09, 4.18, 12.83], [0.0, 4.18, 14.82], [-2.09, 2.09, 14.82], [-4.2, 2.1, 16.73], [2.11, 4.17, 16.76], [-2.1, 2.1, 16.86], [-4.13, 2.1, 18.85], [2.09, 4.21, 18.87], [-0.01, 4.19, 18.79], [-2.1, 2.11, 20.93], [-0.03, 6.22, 20.83], [2.03, 4.2, 20.89], [-2.93, 5.03, 34.31], [-3.17, 7.35, 33.92], [-1.41, 5.59, 33.9], [-0.62, 4.8, 32.28], [-3.0, 5.09, 31.92], [-1.24, 3.33, 31.59], [-2.51, 6.69, 30.2], [-0.73, 4.92, 29.85], [-3.16, 5.25, 29.5], [-2.34, 4.43, 28.11], [-2.67, 6.86, 27.75], [-0.9, 5.08, 27.42], [-4.28, 6.36, 25.98], [-2.51, 4.6, 25.7], [-2.83, 7.01, 25.29], [-1.99, 6.17, 23.94], [-4.38, 6.5, 23.48], [-2.57, 4.69, 23.33], [-5.02, 2.94, 34.31], [-5.26, 5.26, 33.92], [-3.5, 3.5, 33.9], [-2.71, 2.71, 32.28], [-5.09, 3.0, 31.92], [0.85, 5.42, 31.59], [-4.6, 4.6, 30.2], [-2.82, 2.83, 29.85], [-5.25, 3.16, 29.5], [-4.43, 2.34, 28.11], [-4.76, 4.77, 27.75], [-2.98, 2.99, 27.43], [-6.36, 4.28, 25.98], [-4.6, 2.51, 25.7], [-4.9, 4.9, 25.26], [-4.07, 4.07, 23.8], [-6.5, 4.38, 23.48], [-4.68, 2.57, 23.33], [1.25, 2.94, 34.31], [1.01, 5.26, 33.92], [2.77, 3.5, 33.9], [-4.8, 6.89, 32.28], [1.18, 3.0, 31.92], [-5.42, 5.42, 31.59], [1.67, 4.6, 30.2], [-4.91, 7.01, 29.85], [1.03, 3.16, 29.5], [1.84, 2.34, 28.11], [1.52, 4.75, 27.77], [-5.07, 7.16, 27.4], [-0.08, 4.27, 26.04], [1.7, 2.48, 25.67], [1.39, 4.88, 25.37], [2.18, 4.1, 23.85], [-0.22, 4.4, 23.71], [1.56, 2.62, 23.33], [-0.84, 0.85, 34.31], [-1.08, 3.17, 33.92], [0.68, 1.41, 33.9], [-6.89, 4.8, 32.28], [-0.91, 0.91, 31.92], [-3.33, 7.51, 31.59], [-0.42, 2.51, 30.2], [-7.0, 4.92, 29.85], [-1.07, 1.07, 29.5], [-0.25, 0.25, 28.11], [-0.57, 2.66, 27.77], [-7.16, 5.07, 27.4], [-2.17, 2.17, 26.06], [-0.4, 0.4, 25.68], [-0.69, 2.79, 25.37], [0.08, 2.0, 23.85], [-2.3, 2.3, 23.76], [-0.53, 0.53, 23.32]], "relaxed_positions_A": [[-4.18, 4.18, 6.75], [-2.1, 6.27, 6.65], [-4.18, 6.27, 8.59], [-2.09, 4.18, 8.59], [-2.09, 6.27, 8.69], [-4.18, 6.27, 10.72], [-2.09, 4.18, 10.72], [-4.18, 4.18, 10.7], [-2.09, 6.27, 12.74], [-4.18, 6.27, 12.83], [-2.09, 4.18, 12.83], [-4.18, 4.18, 14.82], [-2.09, 6.27, 14.82], [-4.18, 6.27, 16.92], [-2.11, 4.2, 16.74], [-2.1, 6.29, 16.92], [-4.2, 6.28, 19.09], [-2.11, 4.18, 18.86], [-4.2, 4.2, 19.0], [-1.98, 6.17, 21.48], [-4.19, 6.31, 21.23], [-2.02, 4.17, 20.86], [-8.36, 4.18, 6.75], [2.09, 2.09, 6.65], [-0.0, 2.09, 8.59], [-6.27, 4.18, 8.59], [2.09, 2.09, 8.69], [-0.0, 2.09, 10.72], [-6.27, 4.18, 10.72], [-4.18, 8.36, 10.7], [2.09, 2.09, 12.74], [0.0, 2.09, 12.83], [-6.27, 4.18, 12.83], [0.0, 0.0, 14.82], [2.09, 2.09, 14.82], [0.01, 2.08, 16.75], [-6.27, 4.18, 16.91], [-6.25, 6.25, 16.93], [-0.0, 2.1, 18.85], [-6.28, 4.21, 19.07], [-4.17, 8.36, 18.95], [2.0, 2.18, 21.04], [-0.03, 2.13, 20.88], [-6.31, 4.19, 21.23], [0.0, 4.18, 6.75], [-2.1, 2.09, 6.65], [-4.18, 2.09, 8.59], [2.09, 4.18, 8.59], [-2.09, 2.09, 8.69], [-0.0, 6.27, 10.72], [2.09, 4.18, 10.72], [-0.0, 4.18, 10.7], [-2.09, 2.09, 12.74], [-4.18, 2.09, 12.83], [2.09, 4.18, 12.83], [0.0, 4.18, 14.82], [-2.09, 2.09, 14.82], [-4.2, 2.11, 16.74], [2.11, 4.17, 16.75], [-2.1, 2.1, 16.87], [-4.18, 2.11, 18.86], [2.08, 4.19, 18.85], [-0.01, 4.19, 18.83], [-2.07, 2.07, 20.9], [0.01, 6.21, 20.86], [2.05, 4.21, 20.88], [-2.94, 5.04, 34.31], [-3.18, 7.37, 33.92], [-1.42, 5.61, 33.89], [-0.63, 4.82, 32.28], [-3.01, 5.1, 31.92], [-1.25, 3.34, 31.58], [-2.52, 6.71, 30.2], [-0.74, 4.93, 29.85], [-3.17, 5.26, 29.5], [-2.35, 4.44, 28.11], [-2.68, 6.87, 27.76], [-0.91, 5.09, 27.41], [-4.27, 6.35, 25.98], [-2.52, 4.61, 25.69], [-2.82, 7.0, 25.29], [-1.98, 6.15, 23.92], [-4.38, 6.49, 23.49], [-2.55, 4.67, 23.32], [-5.03, 2.95, 34.31], [-5.27, 5.28, 33.92], [-3.51, 3.52, 33.89], [-2.72, 2.72, 32.28], [-5.1, 3.01, 31.92], [0.84, 5.43, 31.58], [-4.61, 4.61, 30.2], [-2.83, 2.84, 29.85], [-5.26, 3.17, 29.5], [-4.44, 2.35, 28.11], [-4.77, 4.77, 27.75], [-2.99, 3.0, 27.43], [-6.35, 4.27, 25.97], [-4.61, 2.51, 25.69], [-4.9, 4.9, 25.26], [-4.06, 4.05, 23.74], [-6.5, 4.38, 23.49], [-4.67, 2.55, 23.32], [1.24, 2.95, 34.31], [1.0, 5.28, 33.92], [2.76, 3.52, 33.89], [-4.81, 6.91, 32.28], [1.17, 3.01, 31.92], [-5.43, 5.43, 31.58], [1.66, 4.61, 30.2], [-4.92, 7.02, 29.85], [1.02, 3.17, 29.5], [1.83, 2.35, 28.11], [1.51, 4.76, 27.78], [-5.08, 7.17, 27.41], [-0.08, 4.26, 26.03], [1.71, 2.47, 25.67], [1.4, 4.86, 25.37], [2.19, 4.08, 23.81], [-0.21, 4.38, 23.73], [1.57, 2.6, 23.29], [-0.85, 0.86, 34.31], [-1.09, 3.19, 33.92], [0.67, 1.43, 33.89], [-6.9, 4.82, 32.28], [-0.92, 0.92, 31.92], [-3.34, 7.52, 31.58], [-0.43, 2.52, 30.2], [-7.01, 4.93, 29.85], [-1.08, 1.08, 29.5], [-0.26, 0.26, 28.11], [-0.57, 2.67, 27.78], [-7.17, 5.08, 27.41], [-2.17, 2.17, 26.05], [-0.39, 0.38, 25.69], [-0.68, 2.78, 25.37], [0.09, 1.98, 23.81], [-2.28, 2.27, 23.77], [-0.52, 0.51, 23.3]], "largest_force_eV_per_A": 0.057}, "run_times": ["structure search with the learned potential PET-MAD and D3 (138 atoms): 243 s on 16 vCPUs (AMD EPYC).", "r²SCAN+rVV10 relaxation of a slab in our DFT code, 5 runs (66 to 138 atoms): 39 to 545 s each on 16 vCPUs (AMD EPYC, Intel Xeon).", "r²SCAN+rVV10 single point of a slab in our DFT code, 5 runs (66 to 138 atoms): 55 to 396 s each on 16 vCPUs (AMD EPYC, Intel Xeon)."]}